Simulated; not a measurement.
{"formula": "AlVO4", "space_group": "C222_1", "property": "Raman spectrum", "method": {"name": "harmonic modes at Γ, from force constants, Born charges and Raman tensors by perturbation theory in r²SCAN, with Placzek's formula for a powder's areas at 532 nm and 300 K, off resonance", "program": "The DFT code, with our own scripts for the modes, their symmetries and their areas", "known_error": "In our tests on 40 insulators, half of 110 measured Raman lines were met within 1.4%, and nine in ten within 7%; the line of largest area was the one that is measured strongest in 8 of 10 crystals (whose spectra we took from memory), and no efficiency was set against a measured one."}, "notes": ["Strongest means of largest area. Widths aren't calculated, and a narrow line may stand taller.", "A mode whose frequency is imaginary or zero has no Raman strength.", "Only a few kinds of bond are examined in naming a mode's motion, so it may also stretch others.", "Polar modes are given at their transverse frequencies, with only the Raman area that is scattered within about 15 cm⁻¹ of those. Their longitudinal and oblique waves scatter at other frequencies, and are left out of the lines, the total and the shares.", "A negative frequency is an imaginary one.", "Stability away from Γ wasn't calculated.", "The remaining notes are on the crystal's structure and ground state.", "In our tests on thirteen oxides of pentavalent V, the gap in r²SCAN was from 13% narrower than the measured one to 30% wider, and more often wider."], "caution": "Some of these results are doubtful; see the notes after them.", "structure": {"cell": {"a": 7.933, "b": 7.932, "c": 7.922}, "sites": [["Al", "4a", 0.2389, 0, 0], ["V", "4b", 0, 0.2611, 0.25], ["O", "8c", 0.1115, 0.1377, 0.1153], ["O", "8c", 0.1344, 0.3848, 0.3618]], "relaxed_in": "r²SCAN", "starting_structure": "a calculated one from the Alexandria database"}, "values": {"lines_allowed_by_symmetry": 33, "strongest_line_cm-1": 1052, "strongest_line_percent_of_area": 49, "strongest_line_efficiency_1e-9_per_cm_per_sr": 130, "total_efficiency_1e-9_per_cm_per_sr": 270, "lines": [{"frequency_cm-1": -22, "symmetry": "B1", "area_percent_of_strongest": null, "kinetic_energy_and_motion": "O 100%"}, {"frequency_cm-1": 10, "symmetry": "B3", "area_percent_of_strongest": null, "kinetic_energy_and_motion": "O 98%"}, {"frequency_cm-1": 15, "symmetry": "B1", "area_percent_of_strongest": null, "kinetic_energy_and_motion": "O 71%, V 19%"}, {"frequency_cm-1": 18, "symmetry": "B2", "area_percent_of_strongest": null, "kinetic_energy_and_motion": "O 99%"}, {"frequency_cm-1": 49, "symmetry": "A", "area_percent_of_strongest": null, "kinetic_energy_and_motion": "O 70%, V 20%"}, {"frequency_cm-1": 185, "symmetry": "B3", "area_percent_of_strongest": "<1", "kinetic_energy_and_motion": "O 100%"}, {"frequency_cm-1": 213, "symmetry": "B1", "area_percent_of_strongest": "<1", "kinetic_energy_and_motion": "O 76%, V 21%"}, {"frequency_cm-1": 214, "symmetry": "A", "area_percent_of_strongest": "<1", "kinetic_energy_and_motion": "O 78%, V 19%"}, {"frequency_cm-1": 244, "symmetry": "B3", "area_percent_of_strongest": "<1", "kinetic_energy_and_motion": "O 73%, V 27%"}, {"frequency_cm-1": 270, "symmetry": "B2", "area_percent_of_strongest": "<1", "kinetic_energy_and_motion": "O 100%"}, {"frequency_cm-1": 277, "symmetry": "B1", "area_percent_of_strongest": "<1", "kinetic_energy_and_motion": "O 66%, Al 22%"}, {"frequency_cm-1": 278, "symmetry": "A", "area_percent_of_strongest": 1, "kinetic_energy_and_motion": "O 67%, Al 22%"}, {"frequency_cm-1": 312, "symmetry": "B2", "area_percent_of_strongest": "<1", "kinetic_energy_and_motion": "O 88%"}, {"frequency_cm-1": 318, "symmetry": "A", "area_percent_of_strongest": 32, "kinetic_energy_and_motion": "O 100%"}, {"frequency_cm-1": 321, "symmetry": "A", "area_percent_of_strongest": 31, "kinetic_energy_and_motion": "O 99%"}, {"frequency_cm-1": 360, "symmetry": "B3", "area_percent_of_strongest": 2, "kinetic_energy_and_motion": "O 73%"}, {"frequency_cm-1": 362, "symmetry": "B1", "area_percent_of_strongest": 2, "kinetic_energy_and_motion": "O 74%"}, {"frequency_cm-1": 363, "symmetry": "B2", "area_percent_of_strongest": 2, "kinetic_energy_and_motion": "O 75%"}, {"frequency_cm-1": 424, "symmetry": "B3", "area_percent_of_strongest": "<1", "kinetic_energy_and_motion": "V 54%, O 46%"}, {"frequency_cm-1": 484, "symmetry": "B2", "area_percent_of_strongest": "<1", "kinetic_energy_and_motion": "Al 78%, O 21%"}, {"frequency_cm-1": 562, "symmetry": "B1", "area_percent_of_strongest": 6, "kinetic_energy_and_motion": "Al 64%, V 33%"}, {"frequency_cm-1": 563, "symmetry": "B2", "area_percent_of_strongest": 6, "kinetic_energy_and_motion": "Al 63%, V 32%"}, {"frequency_cm-1": 563, "symmetry": "B3", "area_percent_of_strongest": 6, "kinetic_energy_and_motion": "Al 63%, V 32%"}, {"frequency_cm-1": 575, "symmetry": "A", "area_percent_of_strongest": "<1", "kinetic_energy_and_motion": "Al 63%, V 30%"}, {"frequency_cm-1": 575, "symmetry": "B1", "area_percent_of_strongest": "<1", "kinetic_energy_and_motion": "Al 63%, V 30%"}, {"frequency_cm-1": 912, "symmetry": "B1", "area_percent_of_strongest": 4, "kinetic_energy_and_motion": "O 79%, V 19%; stretches V–O and Al–O"}, {"frequency_cm-1": 912, "symmetry": "B3", "area_percent_of_strongest": 4, "kinetic_energy_and_motion": "O 79%, V 19%; stretches V–O and Al–O"}, {"frequency_cm-1": 913, "symmetry": "B2", "area_percent_of_strongest": 4, "kinetic_energy_and_motion": "O 79%, V 19%; stretches V–O and Al–O"}, {"frequency_cm-1": 916, "symmetry": "B1", "area_percent_of_strongest": "<1", "kinetic_energy_and_motion": "O 78%, V 19%; stretches V–O and Al–O"}, {"frequency_cm-1": 916, "symmetry": "A", "area_percent_of_strongest": "<1", "kinetic_energy_and_motion": "O 78%, V 19%; stretches V–O and Al–O"}, {"frequency_cm-1": 1052, "symmetry": "A", "area_percent_of_strongest": 100, "kinetic_energy_and_motion": "O 100%; stretches V–O and Al–O"}, {"frequency_cm-1": 1077, "symmetry": "B3", "area_percent_of_strongest": "<1", "kinetic_energy_and_motion": "O 82%, V 18%; stretches V–O"}, {"frequency_cm-1": 1081, "symmetry": "B2", "area_percent_of_strongest": "<1", "kinetic_energy_and_motion": "O 89%; stretches Al–O and V–O"}], "optical_modes_by_where_symmetry_allows_them": {"Raman": "8A", "Raman and infrared": "9B1 + 8B2 + 8B3"}, "mean_electronic_permittivity": 2.45}, "ground_state": {"method": "r²SCAN", "program": "dft", "energy_above_hull_meV_per_atom": 40, "magnetic_order": "none"}, "notes_on_the_results": {"notes": ["Its lines under 50 cm⁻¹ aren't counted among the strongest, in the shares or in the efficiencies. They lie close to the laser's own line, and their areas go nearly as the inverse square of an unsure frequency. As calculated, and in percent of the strongest line above 50 cm⁻¹, those areas are under 1 at 10, 5 at 15, under 1 at 18 and 22 at 49 cm⁻¹.", "In the vibration at 1052 cm⁻¹, with the largest move of an atom taken as 0.1 Å, the first-order changes of length include +0.10 Å for V–O (1.70 Å long) and −0.10 Å for Al–O (1.75 Å long).", "For the three strongest lines above 50 cm⁻¹, the sites with at least 15% of the kinetic energy are: O1 (51%) and O2 (49%) in the A line at 1052 cm⁻¹; O2 (51%) and O1 (49%) in the A line at 318 cm⁻¹; O1 (57%) and O2 (42%) in the A line at 321 cm⁻¹. An element's sites are numbered in the structure's order.", "The lowest frequency is too near zero to tell whether the crystal would distort, since for such a vibration a real one under 32 cm⁻¹ can't be told from an imaginary one.", "The remaining notes are on the crystal's structure and ground state.", "The crystal lies 40 meV per atom above another structure of this formula, one from the Materials Project in space group P-1."]}, "run_times": {"this_property": ["r²SCAN DFPT Γ-point phonons, permittivity and Born charges with their ground state (12 atoms, 32 k-points, further k-points of its own for the field's response): 20 s on 16 vCPUs (AMD EPYC).", "r²SCAN DFPT Raman tensors and χ⁽²⁾ with their ground state (12 atoms, 18 k-points, 48-point k-mesh for the density and further k-points of its own for the field's response): 20 s on 16 vCPUs (AMD EPYC).", "Together these used 11 vCPU-minutes."]}}